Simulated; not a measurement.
{"formula": "Ba5Sb4", "space_group": "Cmce", "property": "point defect", "of": {"defect": "O on Sb's site", "site": ["Sb", "8d", 0.1987, 0, 0]}, "method": {"name": "HSE06 supercell at one k-point, with the atoms held where r²SCAN+rVV10 left them after a search in PBEsol, and corrected for its size", "program": "VASP 6.6.1, with our DFT code for the band gap and the permittivities, and pydefect 0.10.1 for the correction"}, "notes": ["Charges from +1 to −1 were calculated, in a supercell of 54 atoms whose images lie 12.8 Å apart. There, at one mean-value k-point, away from Γ, VASP relaxed twelve defect structures with PBEsol, and then, with r²SCAN+rVV10, the best at each charge that the defect held. A relaxation stops, often at its first step in the second functional, once it is predicted to gain under 4 meV more in the first or 8 meV in the second, and that gain is counted. One that runs out of steps may have up to 50 meV left. The size correction (after Kumagai and Oba) uses a static permittivity of 18 to 20 by axis. Of two sites it is on the one that is lowest at a charge of +1, by 0.54 eV in PBEsol. Its other charges were started only there, and on another site its levels may differ.", "Only the nearest neighbours are listed, so longer bonds may be left out."], "caution": "The crystal's structure or ground state is in some doubt; see the notes after the results.", "structure": {"cell": {"a": 17.788, "b": 9.055, "c": 9.102}, "sites": [["Ba", "4a", 0, 0, 0], ["Ba", "16g", 0.1462, 0.1697, 0.3342], ["Sb", "8d", 0.1987, 0, 0], ["Sb", "8f", 0, 0.1129, 0.6127]], "relaxed_in": "r²SCAN+rVV10", "starting_structure": "a measured one from the Crystallography Open Database"}, "values": {"host_band_gap_eV": 0.73, "stable_charges": [1, 0, -1], "transition_levels": [{"charges": "+1/0", "above_valence_band_eV": 0.4, "below_conduction_band_eV": 0.33}, {"charges": "0/-1", "above_valence_band_eV": 0.44, "below_conduction_band_eV": 0.29}]}, "ground_state": {"method": "r²SCAN+rVV10", "program": "our DFT code", "energy_above_hull_meV_per_atom": 0, "magnetic_order": "none"}, "notes_on_the_results": {"notes": ["VASP then ran HSE06 on four of the defect's structures and on the perfect cell, with the atoms held. Those are the states that were stable in r²SCAN or might become so, and the hybrid hasn't tested any other charge. The valence-band top is the perfect cell's highest level, moved by r²SCAN's step from its k-point to the true top, and the gap of 0.7 eV is HSE06's by our DFT code. These values leave out spin–orbit coupling, which narrows the ground state's gap by 0.02 eV.", "As the Fermi level rises through the gap, the defect's charge goes from +1 to 0, then −1. (+1/0) lies 0.40 eV above the valence-band top and 0.33 eV below the conduction-band bottom. (0/−1) lies 0.44 eV above the valence-band top and 0.29 eV below the conduction-band bottom.", "Counting from the valence-band top, the study from r²SCAN+rVV10's energies, in the same gap, has (+1/0) at 0.34 eV; (0/−1) at 0.44 eV.", "At a charge of +1, it has 4 Ba at 2.52 to 2.97 Å, where Sb had 7 Ba at 3.48 to 3.54 Å (of which 3 Ba are now 3.85 to 5.01 Å away), and lies 1.2 Å off the site. At a charge of 0, with one unpaired electron and 58% of the atoms' spin on two Sb, it has 4 Ba at 2.51 to 3.32 Å, where Sb had 7 Ba at 3.48 to 3.54 Å (of which 3 Ba are now 3.91 to 5.04 Å away), and lies 1.3 Å off the site. At a charge of −1, it has 4 Ba at 2.53 to 3.09 Å, where Sb had 7 Ba at 3.48 to 3.54 Å (of which 3 Ba are now 4.06 to 5.04 Å away), and lies 1.3 Å off the site.", "The charge 0 is stable by only 0.02 eV, which is within this method's error, so it may not be stable at all. In the study in r²SCAN, the last electron at a charge of −1 is bound hardly more deeply, if at all, than one that traps itself in the perfect crystal, which gains at least 0.19 eV with its self-interaction avoided. So it may belong or pass to the host, and that charge may not be stable.", "The remaining notes are on the crystal's structure and ground state.", "In r²SCAN+rVV10, a gap as narrow as this crystal's is often half the real one, or less."], "on_the_method": {"known_error": "Twenty donors' levels were 0.13 eV from measured ones on average, but the eight deeper than 0.1 eV were 0.3 off and the worst 1.2."}}, "run_times": {"this_property": ["Our DFT code, r²SCAN single point, 2 runs (18 atoms): 23 s (3×3×3 k-mesh) and 34 s (72 k-points) on 4 vCPUs (Intel Xeon).", "Our DFT code, r²SCAN single point with band energies, 2 runs (18 atoms, 36 k-points): 17 s (bands at 52 k-points) and 17 s (bands at 46 k-points) on 16 vCPUs (AMD EPYC).", "Our DFT code, r²SCAN single point with band energies, 2 runs (18 atoms, 36 k-points): 26 s (bands at 7 k-points) and 2.1 min (bands at 33 k-points) on 4 vCPUs (Intel Xeon).", "Our DFT code, HSE06 single point with band energies (18 atoms, 3×3×3 k-mesh, bands at 5 k-points): 6.2 min on 32 vCPUs (AMD EPYC).", "Our DFT code, r²SCAN single point with band energies (18 atoms, 36 k-points, bands at 4 k-points): 33 s on 4 vCPUs (AMD EPYC).", "Our DFT code, r²SCAN DFPT Γ-point phonons, permittivity and Born charges with their ground state (18 atoms, 36 k-points, further k-points of its own for the field's response): 2.6 min on 16 vCPUs (AMD EPYC).", "pydefect, finite-size charge corrections, 21 runs: 2 to 3 s each on 4 vCPUs (AMD EPYC), summing to 49 s.", "Its runs, timed or not, include those on the perfect crystal, and the semilocal search for the defect's structures."]}}